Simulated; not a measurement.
{"formula": "C24H40O2", "space_group": "P-1", "property": "orbital make-up of the electronic states", "method": {"name": "r²SCAN+rVV10, with Löwdin's projections of the states", "program": "our DFT code", "known_error": "In our tests on 61 crystals, our DFT code and VASP agreed within 0.05 eV on a centre and 1 point on a share nine times in ten, but another choice of orbitals often changes a share by 10 to 60% of itself, and typically moves a centre by 0.1 eV, or by 0.3 for an early metal's d and 0.7 for a metal's p."}, "notes": ["Our DFT code projects the states on free atoms' orbitals, made orthogonal by Löwdin's method, and our own script averages over energy, so counts and shares are approximate.", "A shell's centre is the mean energy of the middle 80% of its filled states, over all its element's atoms, and its marks are the means around their 10% and 90% points. Its count includes its share of the bonds, so a formally empty shell has one too.", "What a shell has below the lowest energy that is counted, as in the 2s bands of N, O and F, is left out, so its count can be short.", "Energies are from the valence-band top, and states are counted down to −12 eV. A shell may have gaps between its marks, so its centre is a mean and needn't be a level. Weight in a distant band can pull a mark far out, and the centre too.", "The shares of the highest filled and the lowest empty state are means over any states that are degenerate with them. Those within 0.3 eV can differ, since a flatter band nearby can outweigh that state.", "The rest of the states lies in shells that aren't named, such as most elements' outer s, or in no orbital, as between the atoms.", "The remaining notes are on the crystal's structure and ground state.", "In a crystal of molecules, the gap in r²SCAN+rVV10 was typically 35 to 45% narrower than by G₀W₀ in our tests."], "structure": {"cell": {"a": 5.653, "b": 9.125, "c": 10.093, "alpha": 97.13, "beta": 96.29, "gamma": 100.02}, "sites": [["C", "2i", 0.0115, 0.2793, 0.1384], ["C", "2i", 0.0634, 0.5695, 0.8863], ["C", "2i", 0.0834, 0.8613, 0.3873], ["C", "2i", 0.1187, 0.4755, 0.7575], ["C", "2i", 0.1145, 0.6335, 0.2333], ["C", "2i", 0.1278, 0.2128, 0.0204], ["C", "2i", 0.1326, 0.5635, 0.1104], ["C", "2i", 0.2147, 0.8311, 0.8425], ["C", "2i", 0.199, 0.3002, 0.2644], ["C", "2i", 0.2551, 0.7646, 0.3303], ["C", "2i", 0.3871, 0.7047, 0.4475], ["C", "2i", 0.4409, 0.8604, 0.2616], ["H", "2i", 0.0134, 0.0919, 0.6919], ["H", "2i", -0.0005, 0.1802, 0.9284], ["H", "2i", 0.051, 0.204, 0.5621], ["H", "2i", 0.1351, 0.5314, 0.6682], ["H", "2i", 0.1351, 0.3472, 0.3557], ["H", "2i", 0.1674, 0.9397, 0.8284], ["H", "2i", 0.1861, 0.9549, 0.461], ["H", "2i", 0.1917, 0.1121, 0.0459], ["H", "2i", 0.2804, 0.4278, 0.7806], ["H", "2i", 0.2382, 0.1899, 0.2798], ["H", "2i", 0.2935, 0.7906, 0.754], ["H", "2i", 0.2838, 0.2921, 0.0005], ["H", "2i", 0.2584, 0.6337, 0.497], ["H", "2i", 0.3533, 0.8487, 0.9301], ["H", "2i", 0.3687, 0.3722, 0.2525], ["H", "2i", 0.3532, 0.9118, 0.1824], ["H", "2i", 0.439, 0.2067, 0.7842], ["H", "2i", 0.4853, 0.7982, 0.5228], ["H", "2i", 0.4477, 0.0491, 0.6647], ["H", "2i", 0.5165, 0.6377, 0.4124], ["O", "2i", 0.2507, 0.5967, 1.0046]], "relaxed_in": "r²SCAN+rVV10", "starting_structure": "a measured one from the Crystallography Open Database"}, "values": {"filled_shells": {"C 2p": {"electrons_per_atom": 2.9, "centre_eV": -4.81, "lower_mark_eV": -8.3, "upper_mark_eV": -2.3}, "H 1s": {"electrons_per_atom": 0.7, "centre_eV": -4.93, "lower_mark_eV": -8.6, "upper_mark_eV": -3.1}, "O 2p": {"electrons_per_atom": 4.4, "centre_eV": -4.83, "lower_mark_eV": -9.3, "upper_mark_eV": -0.8}}, "shares_within_0.3_eV_of_the_valence_band_top_percent": {"C 2p": 69, "O 2p": 20, "H 1s": 8, "the rest": 3}, "shares_within_0.3_eV_of_the_conduction_band_bottom_percent": {"C 2p": 74, "H 1s": 8, "O 2p": 3, "the rest": 15}, "shares_of_the_highest_filled_state_percent": {"C 2p": 69, "O 2p": 20, "H 1s": 8, "the rest": 3}, "shares_of_the_lowest_empty_state_percent": {"C 2p": 78, "H 1s": 6, "O 2p": 3, "the rest": 13}}, "ground_state": {"method": "r²SCAN+rVV10", "program": "our DFT code", "energy_above_hull_meV_per_atom": 135, "magnetic_order": "none"}, "notes_on_the_results": {"notes": ["The remaining notes are on the crystal's structure and ground state.", "Its volume ends 6% smaller than in the measured structure from which it began. The calculation leaves out thermal and zero-point expansion."]}, "run_times": {"this_property": ["Our DFT code, r²SCAN+rVV10 single point with density of states (66 atoms, 45 k-points, 420-point k-mesh for the density of states): 1.9 min on 16 vCPUs (AMD EPYC)."]}}